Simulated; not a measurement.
{"formula": "SrPt2Si", "space_group": "P6_222", "property": "phonon-limited electrical resistivity", "method": {"name": "Harmonic phonons and their coupling to the electrons by linear response in r²SCAN, without spin–orbit coupling, and then the Boltzmann equation, whose result our own script scales to the converged plasma energy", "program": "dft", "known_error": "In our tests it gave 0.35 to 1.6 times the measured resistivities of 37 compounds, and typically 0.85 times."}, "notes": ["The mesh of phonons stands for a supercell 12 Å wide. The electrons' smearing of 0.4 eV, with which the phonons were calculated, can hide a weak charge-density wave. For the sums over the Fermi surface, the phonons and their coupling were interpolated onto a much denser mesh.", "The resistivity that is given without an axis is the inverse of the conductivity's mean over directions, the mean free path is a mean too, and the plasma energy a root mean square.", "Spin–orbit coupling is left out, which may matter with Pt.", "In our tests on 20 superconductors, λ in r²SCAN was typically 1.5 times the value inferred from experiment."], "caution": "Some of these results are doubtful; see the notes after them.", "values": {"resistivity_300K_microohm_cm": 62, "resistivity_by_axis_300K_microohm_cm": {"a": 61, "c": 66}, "resistivity_rise_300K_percent_per_K": 0.36, "resistivity_77K_microohm_cm": 11, "resistivity_of_8nm_wire_along_best_of_three_axes_300K_microohm_cm": 89, "current_weighted_mean_free_path_300K_nm": 4.4, "drude_lifetime_300K_fs": 10, "electronic_thermal_conductivity_by_wiedemann_franz_300K_W_per_m_K": 12, "plasma_energy_eV": 2.8, "plasma_energy_by_axis_eV": {"a": 2.8, "c": 2.7}, "root_mean_square_fermi_speed_1e6_m_per_s": 0.38, "states_of_both_spins_at_fermi_level_per_eV_per_atom": 0.41, "electron_phonon_coupling_lambda": 0.44, "transport_electron_phonon_coupling": 0.45, "phonon_energy_below_which_half_of_the_transport_coupling_lies_meV": 11, "phonon_energy_below_which_half_of_the_resistivity_at_77K_lies_meV": 9.2}, "structure": {"cell": {"a": 6.158, "c": 7.405}, "sites": [["Sr", "3c", 0.5, 0, 0], ["Pt", "6i", 0.1308, 0.2616, 0], ["Si", "3d", 0.5, 0, 0.5]], "relaxed_in": "r²SCAN", "starting_structure": "a calculated one, made by putting other elements into a structure from the Materials Project or the Crystallography Open Database and relaxing it with the learned potential PET-OMat"}, "ground_state": {"method": "r²SCAN", "program": "dft", "energy_above_hull_meV_per_atom": 0, "magnetic_order": "none"}, "notes_on_the_results": {"notes": ["A separate calculation in PBEsol, with spin–orbit coupling, found an imaginary harmonic phonon, of 1.2i meV. That instability is slight enough to be an error of the meshes or the functional, but it makes these values less sure.", "The density of states is averaged over much less than 0.1 eV, and a mean over that range differs from it.", "In μΩ cm, the resistivity is 1207 times the transport coupling, λ_tr, over the square of the plasma energy in eV, times 0.95 for how fully 300 K excites the phonons, and times 0.93 for the rest: the current favours the states that scatter least, and the bands change within kT of the Fermi level. The rise with temperature and the value at 77 K are by Ziman's formula, which at 77 K lay 10 to 80% above the full Boltzmann equation in our tests.", "The wire is a square one along a, the best of three directions at right angles, whose walls scatter every electron diffusely. Wires in other directions may differ: in our two tests on cubic metals, they gave up to 7% more in NiAl, and about twice as much in ReO₃.", "The mean free path isn't scaled to the converged plasma energy, and its convergence with the mesh for the Fermi surface wasn't checked. With an eighth of the points on the mesh for the Fermi surface, the resistivity comes out within 1%, and the wire's differs by 1%. The full mesh's density of states is within 3% of the converged one. The phonons' own mesh wasn't refined."]}, "run_times": {"this_property": ["r²SCAN single point, 2 runs (12 atoms): 11 s (48 k-points) and 34 s (448 k-points) on 4 vCPUs (Intel Xeon).", "r²SCAN relaxation (12 atoms, 180 k-points, 3 steps): 6 s on 16 vCPUs (Intel Xeon).", "r²SCAN DFPT electron–phonon coupling with its ground state, Boltzmann resistivity and Eliashberg equations (12 atoms, 6×6×6 k-mesh, 2×2×2 q-mesh, 14×14×14 fine k- and q-mesh): 13 min on 60 vCPUs (AMD EPYC).", "Together these used 13 vCPU-hours."]}}